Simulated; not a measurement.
{"formula": "C20H14Cl2N2", "space_group": "P-1", "property": "effective masses", "method": {"name": "r²SCAN+rVV10 without spin–orbit coupling or phonons, as the bare bands' conductivity masses, averaged over each edge's carriers at 300 K", "program": "The DFT code and BoltzTraP2 26.3.1"}, "notes": ["A carrier's mass is the harmonic mean over directions.", "The distance to the next band is the least at one k-point, among the states within 0.1 eV of the edge.", "A density-of-states mass gives the effective density of states at 300 K, and can lie under the conductivity mass where a band isn't parabolic.", "Values are capped at 50 mₑ. A heavier mass is only rough, and the interpolation's noise can make it far too light.", "Coordinates of k are in the reciprocal axes of the conventional cell.", "The remaining notes are on the crystal's structure and ground state.", "In a crystal of molecules, the gap in r²SCAN+rVV10 was typically 35 to 45% narrower than by G₀W₀ in our tests."], "values": {"electron_mass_mₑ": 9.2, "electron_masses_by_direction_mₑ": {"at 4° from a": 3.6, "at 16° from the normal to the ac plane": 30, "at 16° from c": "over 50"}, "electron_density_of_states_mass_mₑ": 7.9, "effective_density_of_conduction_states_at_300_K_per_cm3": 5.5e+20, "conduction_bottom_at": "near k = (0.49, −0.09, 0.34)", "distance_to_the_next_conduction_band_eV": 0.01, "hole_mass_mₑ": 10, "hole_masses_by_direction_mₑ": {"at 8° from [011]": 5.7, "at 11° from [1−11]": 14, "at 13° from [110]": 25}, "hole_density_of_states_mass_mₑ": 7.6, "effective_density_of_valence_states_at_300_K_per_cm3": 5.2e+20, "valence_top_at": "zone-boundary point k = (0.5, 0, 0)", "distance_to_the_next_valence_band_eV": 0.0}, "structure": {"cell": {"a": 8.829, "b": 9.599, "c": 10.593, "alpha": 91.15, "beta": 97.53, "gamma": 116.18}, "sites": [["C", "2i", 0.0156, 0.1779, 0.3207], ["C", "2i", 0.078, 0.8805, 0.159], ["C", "2i", 0.0745, 1.0027, 0.2293], ["C", "2i", 0.079, 0.7369, 0.6466], ["C", "2i", 0.1142, 0.6374, 0.7268], ["C", "2i", 0.1252, 0.7464, 0.5247], ["C", "2i", 0.1931, 0.5505, 0.688], ["C", "2i", 0.2073, 0.0971, 0.3279], ["C", "2i", 0.2232, 0.8579, 0.1881], ["C", "2i", 0.203, 0.6595, 0.4844], ["C", "2i", 0.2091, 0.0094, 0.8573], ["C", "2i", 0.2362, 0.5614, 0.5658], ["C", "2i", 0.3249, 0.2033, 0.694], ["C", "2i", 0.3317, 0.1653, 0.8203], ["C", "2i", 0.3522, 0.0728, 0.3555], ["C", "2i", 0.3581, 0.953, 0.2841], ["C", "2i", 0.4185, 0.5843, 0.1212], ["C", "2i", 0.426, 0.5502, 0.2481], ["C", "2i", 0.4461, 0.3428, 0.6597], ["C", "2i", 0.4622, 0.2739, 0.9112], ["H", "2i", 0.0263, 0.1932, 0.9151], ["H", "2i", 0.0956, 0.821, 0.4609], ["H", "2i", 0.2163, 0.4724, 0.7512], ["H", "2i", 0.1873, 0.0197, 0.9554], ["H", "2i", 0.2328, 0.7648, 0.1356], ["H", "2i", 0.2246, 0.1224, 0.6209], ["H", "2i", 0.2352, 0.6666, 0.3888], ["H", "2i", 0.2646, 0.9277, 0.8554], ["H", "2i", 0.2906, 0.4886, 0.5332], ["H", "2i", 0.3202, 0.5029, 0.0475], ["H", "2i", 0.3326, 0.4404, 0.2746], ["H", "2i", 0.4562, 0.1446, 0.4302], ["H", "2i", 0.4383, 0.3659, 0.56], ["H", "2i", 0.4686, 0.9307, 0.3038], ["N", "2i", 0.0456, 0.9417, 0.7744], ["N", "2i", 0.1661, 0.2044, 0.3838], ["Cl", "2i", 0.0476, 0.6115, 0.8759], ["Cl", "2i", 0.4786, 0.2305, 0.0696]], "relaxed_in": "r²SCAN+rVV10", "starting_structure": "a measured one from the Crystallography Open Database"}, "ground_state": {"method": "r²SCAN+rVV10", "program": "dft", "energy_above_hull_meV_per_atom": 263, "magnetic_order": "none"}, "notes_on_the_results": {"notes": ["The conduction band comes within 0.02 eV of its bottom at the zone-boundary point k = (0.5, 0, 0) too.", "Electrons, whose edge lies at a point near k = (0.49, −0.09, 0.34): 3.61 mₑ at 4° from a, 30.5 at 16° from the normal to the ac plane and 55 at 16° from c, with a harmonic mean of 9.15. Their band comes within 0.02 eV of that edge at the zone-boundary point k = (0.5, 0, 0), where the gap counts as direct. Their density-of-states mass, with all bands and valleys, is 7.87 mₑ. At the edge's own wavevector, the next band lies 0.07 eV higher. Among the states within 0.1 eV of the edge, that vertical distance falls to about 0.01 eV.", "The remaining notes are on the crystal's structure and ground state.", "Its volume ends 7% smaller than in the measured structure from which it began. The calculation leaves out thermal and zero-point expansion."], "on_the_method": {"known_error": "We have no test on crystals of molecules or on bands as narrow as its electrons' and holes', whose masses depend strongly on the functional, and whose real carriers often hop as small polarons."}}, "run_times": {"this_property": ["r²SCAN+rVV10 single point with band energies, 5 runs (76 atoms, 18 k-points): from 15 s (bands at 1 k-point) to 2.5 min (bands at 320 k-points) on 16 vCPUs (Intel Xeon), summing to 7.2 min.", "BoltzTraP2, band interpolation and Boltzmann transport (76 atoms, 11 bands, 285 irreducible k-points): 3 s on 4 vCPUs (AMD EPYC).", "Together these used 1.9 vCPU-hours."]}}